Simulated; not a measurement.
{"title": "H* + H* → H₂(g), at two bonded surface atoms (Ga–H and N–H) on GaN(10-10)", "sort": "recombinative desorption", "process": "epitaxy on GaN from the vapour, or its doping, pretreatment or contamination", "equation": "H* + H* → H₂(g)", "surface": "GaN(10-10): the unreconstructed m-plane. It is clean but for the reacting site. The site is two bonded surface atoms (Ga and N), which each bear H. In the equation, * marks a group on the surface.", "series": [{"series": "recombinative desorption, as the reaction changes (crystal: GaN; face: (10-10); cover of the other sites: none; site: two bonded surface atoms)", "what_changes": "the reaction", "here": "H* + H* → H₂(g), at two bonded surface atoms (Ga–H and N–H)"}, {"series": "recombinative desorption, as the crystal changes (reaction: H* + H* → H₂(g); face: (10-10); cover of the other sites: none; site: two bonded surface atoms)", "what_changes": "the crystal", "here": "GaN, at two bonded surface atoms (Ga–H and N–H)"}, {"series": "recombinative desorption, as the face changes (reaction: H* + H* → H₂(g); crystal: GaN; cover of the other sites: none; at two bonded surface atoms (Ga–H and N–H))", "what_changes": "the face", "here": "(10-10)"}, {"series": "recombinative desorption, as the site changes (reaction: H* + H* → H₂(g); crystal: GaN; face: (10-10); cover of the other sites: none)", "what_changes": "the site", "here": "at two bonded surface atoms (Ga–H and N–H)"}, {"series": "recombinative desorption, as the site's atoms change (reaction: H* + H* → H₂(g); crystal: GaN; face: (10-10); cover of the other sites: none; site: two bonded surface atoms)", "what_changes": "the site's atoms", "here": "at two bonded surface atoms (Ga–H and N–H)"}, {"series": "recombinative desorption, as the strain changes (reaction: H* + H* → H₂(g); crystal: GaN; face: (10-10); cover of the other sites: none; at two bonded surface atoms (Ga–H and N–H))", "what_changes": "the strain", "here": "none"}, {"series": "recombinative desorption, as a guest atom changes (reaction: H* + H* → H₂(g); crystal: GaN; face: (10-10); cover of the other sites: none; at two bonded surface atoms (Ga–H and N–H))", "what_changes": "a guest atom", "here": "none"}], "method": {"slab": "The slab has 6 atomic layers, and was built at the bulk's r²SCAN+rVV10 lattice constants. Its lowest two layers are held, as is the underside's ending of H. The top's reconstruction and cover were chosen, and weren't tested against others. For this record DFT relaxed all but the 48 held atoms of the slab's 114 (Ga₄₈N₄₈H₁₈), in a periodic cell of 12.71 by 10.35 Å at 90° (1.32 nm²) that is 22.5 Å high.", "dft": "Plane-wave PAW DFT in our DFT code, with a cutoff of 510 eV (around which the plane waves fade out), a 2×2 mesh of k-points shifted from Γ by 0.5 and 0.5 of a step, Gaussian smearing of 0.02 eV and a dipole correction. Each gas is one molecule in a box, at the same cutoff. Structures were converged on r²SCAN+rVV10's own forces, to 0.03 eV/Å unless a doubt says otherwise, by our optimiser, in which a learned potential only chooses the next point. Each energy is then a single point with a search for lower electronic states, magnetic ones included. The values in HSE06-D3(BJ), rev-vdW-DF2, RPBE and ωB97M-V are such single points on r²SCAN+rVV10's structures, and not those methods' own minima or saddles. RPBE has no dispersion term, so can put a state that dispersion binds, as it does a large adsorbed molecule, far too high.", "search": "Paths were searched with the potential PET-MAD (PET-MAD-S 1.6, learned from r²SCAN without spin), with D3(BJ) added. From 1 choice of reacting atoms it relaxed 95 poses with the bonds half made, tried to climb from 1 of them to saddles, and drove the bonds from 10 other starts, and found 11 paths, repeats included. One of the lowest paths was then tried in DFT. Each saddle has a negative curvature in DFT, and was followed down on both sides. A lower path, or another reaction altogether, may exist.", "zero_point_terms": "They are harmonic, from the vibrations of 8 atoms at and around the reacting bonds, with all the others held. Each is for r²SCAN+rVV10's own states, and needn't suit a method whose value is between others.", "warnings": "The optimiser's points go through the program's interface for dynamics, which can warn of a trajectory's energy whenever the search jumps to an unrelated structure. A real change of electronic state at a given structure shows against its single point, and is then listed as a doubt."}, "known_errors": ["This sort of step missed our check against measurements. Against 6 measured barriers to the desorption of H₂ from Si, Ge and diamond, and of HCl and HBr from Ge, with zero-point terms added and the lowest of our mechanisms for each, r²SCAN+rVV10 was off by 0.33 eV on average (15% of their mean size), and too high in 4. On the same structures the error was 0.34 eV (15%) in HSE06-D3(BJ), 0.43 eV (19%) in rev-vdW-DF2, 0.49 eV (21%) in RPBE. Of 8 differences over 0.3 eV between those cases, r²SCAN+rVV10 had the right sign in 8, and was off by 0.63 eV (39%) on average. Most of the references rest on desorption peaks with an assumed prefactor, and are uncertain by about 15%. The largest misses, on diamond, are each for one mechanism. ", "In 94 random steps of this kind, a second search with two to four times the tries found a path more than 0.1 eV lower, or one with no barrier, in 6, where barriers averaged 1.0 eV. Six slower ones hadn't ended, and neither search can find a mechanism that wasn't among its routes.", "On our structures, mostly of non-metals, VASP's single points repeated 133 of r²SCAN+rVV10's barriers to 0.008 eV on average (1% of their mean size), and 159 reaction energies to 0.012 eV (1%). A finer k-mesh moved such values by under 0.01 eV on average (under 1%), and by 0.17 eV at most.", "Energies are electronic ones, extrapolated to no smearing, with no zero-point, thermal or entropy terms and no spin–orbit coupling. They hold for this slab and coverage, and the slab's size wasn't varied for this case."], "reacting_bonds": {"site_and_mechanism": "the two groups join and leave", "bonds_to_form": ["H113–H114"], "bonds_to_break": ["Ga2–H113", "N6–H114"]}, "outcome": "One saddle was found on the path.", "values": [{"quantity": "barrier", "definition": "The energy of the saddle less that of the surface before the step.", "eV": {"r²SCAN+rVV10": 2.47, "HSE06-D3(BJ)": 2.53, "rev-vdW-DF2": 2.39, "RPBE": 2.4, "ωB97M-V": 2.68}, "agreement": "The slab's 4 methods with dispersion span 0.29 eV, or 12% of r²SCAN+rVV10's value.", "zero_point_term_to_add_eV": {"r²SCAN+rVV10": -0.15}}, {"quantity": "reverse barrier", "definition": "The energy of the saddle less that of the path's end.", "eV": {"r²SCAN+rVV10": 0.7, "HSE06-D3(BJ)": 0.69, "rev-vdW-DF2": 0.75, "RPBE": 0.79, "ωB97M-V": 0.84}, "agreement": "The slab's 4 methods with dispersion span 0.15 eV, or 21% of r²SCAN+rVV10's value.", "zero_point_term_to_add_eV": {"r²SCAN+rVV10": -0.01}}, {"quantity": "reaction energy", "definition": "The energy of the products apart less that of the surface before the step. It's negative where the step releases energy. The surface after is the lowest of 2 relaxed forms.", "eV": {"r²SCAN+rVV10": 1.94, "HSE06-D3(BJ)": 2.02, "rev-vdW-DF2": 1.75, "RPBE": 1.57, "ωB97M-V": 2.03}, "agreement": "The slab's 4 methods with dispersion agree on the sign, and span 0.28 eV, or 14% of r²SCAN+rVV10's value. RPBE, without dispersion, has the same sign as r²SCAN+rVV10.", "zero_point_term_to_add_eV": {"r²SCAN+rVV10": -0.24}}, {"quantity": "reaction energy before anything leaves", "definition": "The energy of the path's end less that of the surface before the step.", "eV": {"r²SCAN+rVV10": 1.77, "HSE06-D3(BJ)": 1.84, "rev-vdW-DF2": 1.64, "RPBE": 1.61, "ωB97M-V": 1.85}, "agreement": "The slab's 4 methods with dispersion agree on the sign, and span 0.21 eV, or 12% of r²SCAN+rVV10's value. RPBE, without dispersion, has the same sign as r²SCAN+rVV10.", "zero_point_term_to_add_eV": {"r²SCAN+rVV10": -0.14}}, {"quantity": "desorption energy of what leaves", "definition": "The energy of the products apart less that of the path's end. It includes the surface's relaxation afterwards, and no barrier to it was searched for.", "eV": {"r²SCAN+rVV10": 0.17, "HSE06-D3(BJ)": 0.19, "rev-vdW-DF2": 0.11, "RPBE": -0.04, "ωB97M-V": 0.18}, "agreement": "The slab's 4 methods with dispersion agree on the sign, and span 0.08 eV, or 47% of r²SCAN+rVV10's value. RPBE, without dispersion, has the opposite sign to r²SCAN+rVV10.", "zero_point_term_to_add_eV": {"r²SCAN+rVV10": -0.1}}], "rate_constants": {"about": "log₁₀ of rates in s⁻¹ over one saddle at one site, by harmonic transition-state theory. Each takes its method's energies, and r²SCAN+rVV10's quantum vibrations of the atoms that the zero-point terms cover, with those under 50 cm⁻¹ raised to that. The spread is that of the methods with dispersion. It isn't the whole error, since tunnelling, other paths, anharmonic motion and the other atoms' entropy are left out. None is given where a barrier is too low for the theory, or from a molecule that the method binds by under 3kT. They haven't been checked against measurements, and aren't rates of growth or etching.", "tables": [{"of": "From the surface before the step over the saddle.", "rates": [{"celsius": 700, "log10_per_second": {"r²SCAN+rVV10": 1.2, "HSE06-D3(BJ)": 0.9, "rev-vdW-DF2": 1.6, "RPBE": 1.6, "ωB97M-V": 0.1}, "spread_in_decades": 1.5}, {"celsius": 900, "log10_per_second": {"r²SCAN+rVV10": 3.3, "HSE06-D3(BJ)": 3.1, "rev-vdW-DF2": 3.7, "RPBE": 3.6, "ωB97M-V": 2.4}, "spread_in_decades": 1.3}, {"celsius": 1100, "log10_per_second": {"r²SCAN+rVV10": 4.8, "HSE06-D3(BJ)": 4.6, "rev-vdW-DF2": 5.1, "RPBE": 5.1, "ωB97M-V": 4.0}, "spread_in_decades": 1.1}]}]}, "states": {"about": "All of these are r²SCAN+rVV10's, unless a key names another method. An atom's number is its place in the cell, and a bonded neighbour is any atom within about 1.3 times the sum of the covalent radii, which at a saddle can be a mere contact. Energies count from the surface before the step, with any arriving gas far away. An imaginary wavenumber is from DFT's curvature along a direction that the optimiser's model gave, so its size is a lower limit. Stiff vibrations are the harmonic ones above 1300 cm⁻¹, of the atoms around the reacting bonds alone. A slab's gap and edges are those of the whole thin slab at its k-points, surface states and underside included, so they aren't the material's own. Those points omit Γ, so they can overstate even the slab's gap, and serve only to compare states. Where a molecule has no bound empty level, its LUMO is a state of its box. The dipole is the whole cell's, and is positive where its positive end is on top.", "in_order": [{"state": "the surface before the step", "is": "a minimum", "energy_eV": 0.0, "lengths_Å": {"H113–H114": 2.79, "Ga2–H113": 1.55, "N6–H114": 1.02}, "stiff_vibrations_per_cm": [1987, 3452], "bonded_neighbours_Å": {"Ga2": "H113 1.55, N23 1.97, N22 1.97, N6 1.98", "N6": "H114 1.02, Ga26 1.93, Ga27 1.93, Ga2 1.98", "H113": "Ga2 1.55", "H114": "N6 1.02"}, "bader_charges_e": {"Ga2": 1.51, "N6": -1.48, "H113": -0.38, "H114": 0.36}, "gap_eV": {"r²SCAN+rVV10": 2.69, "HSE06-D3(BJ)": 3.51}, "band_edges_from_the_vacuum_eV": {"r²SCAN+rVV10": {"highest_filled": -5.86, "lowest_empty": -3.17}, "HSE06-D3(BJ)": {"highest_filled": -6.27, "lowest_empty": -2.76}}, "dipole_e_Å": 0.17}, {"state": "the path's start", "is": "a minimum", "energy_eV": 0.0, "lengths_Å": {"H113–H114": 2.79, "Ga2–H113": 1.55, "N6–H114": 1.02}}, {"state": "the saddle", "is": "a saddle", "energy_eV": 2.47, "lengths_Å": {"H113–H114": 0.94, "Ga2–H113": 1.88, "N6–H114": 1.55}, "angles_deg": {"Ga2–H113–H114": 71, "N6–H114–H113": 147}, "imaginary_wavenumber_per_cm": 1194, "stiff_vibrations_per_cm": [1593, 1980], "bonded_neighbours_Å": {"Ga2": "H114 1.81, H113 1.88, N22 1.90, N23 1.90, N6 1.90", "N6": "Ga26 1.88, Ga27 1.88, Ga2 1.90", "H113": "H114 0.94, Ga2 1.88", "H114": "H113 0.94, Ga2 1.81"}, "bader_charges_e": {"Ga2": 1.64, "N6": -1.6, "H113": -0.32, "H114": 0.27}, "gap_eV": {"r²SCAN+rVV10": 2.68, "HSE06-D3(BJ)": 3.5}, "dipole_e_Å": 0.16}, {"state": "the path's end", "is": "a minimum", "energy_eV": 1.77, "lengths_Å": {"H113–H114": 0.76, "Ga2–H113": 2.45, "N6–H114": 3.29}, "stiff_vibrations_per_cm": [4156], "bonded_neighbours_Å": {"Ga2": "N6 1.81, N23 1.90, N22 1.90", "N6": "Ga2 1.81, Ga27 1.88, Ga26 1.88", "H113": "H114 0.76", "H114": "H113 0.76"}, "bader_charges_e": {"Ga2": 1.58, "N6": -1.6, "H113": 0.06, "H114": -0.05}, "gap_eV": {"r²SCAN+rVV10": 2.68, "HSE06-D3(BJ)": 3.51}, "dipole_e_Å": 0.22}, {"state": "the surface after the step", "is": "a minimum", "bonded_neighbours_Å": {"Ga2": "N6 1.81, N22 1.90, N23 1.90", "N6": "Ga2 1.81, Ga26 1.88, Ga27 1.88"}, "bader_charges_e": {"Ga2": 1.55, "N6": -1.59}, "gap_eV": {"r²SCAN+rVV10": 2.66, "HSE06-D3(BJ)": 3.49}, "band_edges_from_the_vacuum_eV": {"r²SCAN+rVV10": {"highest_filled": -5.93, "lowest_empty": -3.26}, "HSE06-D3(BJ)": {"highest_filled": -6.32, "lowest_empty": -2.84}}, "dipole_e_Å": 0.14}, {"state": "the leaving gas", "is": "a molecule of H₂", "lengths_Å": {"H113–H114": 0.74}, "stiff_vibrations_per_cm": [4430], "bonded_neighbours_Å": {"H113": "H114 0.74", "H114": "H113 0.74"}, "bader_charges_e": {"H113": 0.0, "H114": 0.0}, "homo_lumo_gap_eV": {"r²SCAN+rVV10": 10.91, "HSE06-D3(BJ)": 11.48}}]}, "structures": {"about": "Positions in Å of the reacting groups and the atoms that hold them, with the vacuum along +z. The slab is periodic in its plane, so two bonded atoms may be printed a cell apart. The minima and saddles are r²SCAN+rVV10's.", "the path's start": "Ga2 4.77 2.52 14.04; N6 4.77 4.49 13.86; N22 3.20 1.93 13.00; N23 6.33 1.93 13.00; Ga26 3.14 5.12 13.02; Ga27 6.39 5.12 13.02; H113 4.77 2.12 15.53; H114 4.77 4.82 14.83", "the saddle": "Ga2 4.77 2.63 13.72; N6 4.77 4.52 13.89; N22 3.17 1.90 12.99; N23 6.36 1.90 12.99; Ga26 3.18 5.14 13.07; Ga27 6.35 5.14 13.07; H113 4.77 2.83 15.58; H114 4.77 3.68 15.19", "the path's end": "Ga2 4.77 2.72 13.66; N6 4.77 4.52 13.90; N22 3.18 1.91 13.00; N23 6.35 1.91 13.00; Ga26 3.18 5.13 13.09; Ga27 6.35 5.13 13.09; H113 4.76 1.21 15.60; H114 4.77 1.90 15.91"}, "run_times": ["relaxations with the learned potential PET-MAD and D3(BJ) (114 atoms): 31 s on 8 vCPUs (Intel Xeon).", "search for the step's paths with the learned potential PET-MAD and D3(BJ) (114 atoms): 521 s on 16 vCPUs (AMD EPYC).", "r²SCAN+rVV10 relaxation in our DFT code, with the learned potential PET-MAD choosing the steps, 3 runs (112 to 114 atoms): 64 to 82 s each on 16 vCPUs (AMD EPYC).", "r²SCAN+rVV10 single point in our DFT code, with a search for lower electronic states, 7 runs (112 to 114 atoms): 89 to 170 s each on 16 vCPUs (AMD EPYC).", "r²SCAN+rVV10 search for saddles and their ends in our DFT code, with the learned potential PET-MAD choosing the steps (114 atoms): 608 s on 16 vCPUs (AMD EPYC).", "r²SCAN+rVV10 relaxation of a molecule in our DFT code, with the learned potential PET-MAD choosing the steps (2 atoms): 17 s on 8 vCPUs (AMD EPYC).", "r²SCAN+rVV10 single point of a molecule in our DFT code, with a search for lower electronic states (2 atoms): 19 s on 8 vCPUs (AMD EPYC).", "rev-vdW-DF2 single point of a molecule in our DFT code, with a search for lower electronic states (2 atoms): 11 s on 8 vCPUs (AMD EPYC).", "RPBE single point of a molecule in our DFT code, with a search for lower electronic states (2 atoms): 7 s on 8 vCPUs (AMD EPYC).", "HSE06-D3(BJ) single point of a molecule in our DFT code, with a search for lower electronic states (2 atoms): 13 s on 8 vCPUs (AMD EPYC).", "ωB97M-V single point of a molecule in our DFT code, with a search for lower electronic states (2 atoms): 33 s on 8 vCPUs (AMD EPYC).", "rev-vdW-DF2 single point in our DFT code, with a search for lower electronic states (114 atoms): 84 s on 16 vCPUs (AMD EPYC).", "RPBE single point in our DFT code, with a search for lower electronic states (114 atoms): 87 s on 16 vCPUs (AMD EPYC).", "HSE06-D3(BJ) single point in our DFT code, with a search for lower electronic states (114 atoms): 21 s on one H200.", "ωB97M-V single point in our DFT code, with a search for lower electronic states (114 atoms): 54 s on one H200.", "rev-vdW-DF2 single points on 3 structures in our DFT code, with a search for lower electronic states (114 atoms): 246 s on 16 vCPUs (AMD EPYC).", "RPBE single points on 3 structures in our DFT code, with a search for lower electronic states (114 atoms): 245 s on 16 vCPUs (AMD EPYC).", "HSE06-D3(BJ) single points on 3 structures in our DFT code, with a search for lower electronic states (114 atoms): 80 s on one H200.", "ωB97M-V single points on 3 structures in our DFT code, with a search for lower electronic states (114 atoms): 496 s on one H200.", "r²SCAN+rVV10 force constants by finite differences in our DFT code, 4 runs (112 to 114 atoms): 581 to 1,369 s each on 16 vCPUs (AMD EPYC, Intel Xeon).", "r²SCAN+rVV10 force constants by finite differences in our DFT code (2 atoms): 23 s on 8 vCPUs (AMD EPYC)."]}